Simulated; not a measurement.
{"material": "amorphous Si₆₄Ba₃₆ oxide", "nominal_atomic_percent": {"Ba": 13.64, "O": 62.12, "Si": 24.24}, "how_its_cells_were_made": "The learned potential PET-MAD-S 1.6 cooled 6 melts of about 99 atoms (starting temperature 3900 to 4400 K) at 86 to 97 K/ps, with its pressure corrected to DFT's, to 45% of their starting temperature, and then to 300 K in a few ps. VASP, in r²SCAN+rVV10 without spin, then relaxed each glass's atoms and volume at 0 K. Springs kept the hot anions from pairing. So fast a quench leaves more disorder than a real glass has, and the composition may really crystallise or unmix.", "cells": 6, "density": {"method": "The volume that VASP's r²SCAN+rVV10 gave after the learned potential's quench.", "known_error": "It was 4% from the measured density (root mean square) in 45 oxide glasses and dense films.", "g_per_cm3": 3.77}, "thermal_conductivity": {"method": "Calculated by the harmonic theory of Allen and Feldman, in r²SCAN+rVV10 without spin, by our plane-wave PAW DFT code. That relaxed each cell's atoms again at its volume, to 0.003 eV/Å, and found its force constants by perturbation theory, at 500 eV and Γ. They were interpolated to 4×4×4 wavevectors, with the long-ranged forces of the Born charges. A mode's diffusivity sums its couplings to the others by the heat flux, and we gave that sum's delta function a Gaussian's standard deviation of 1.2 to 1.3 meV, which is four spacings of the lower half of the modes. The modes have Bose–Einstein statistics, and the structure is frozen at every temperature. Anharmonicity, the long free paths of sound waves, any electrons' heat and a film's interfaces are left out.", "known_error": "It usually reads low, and it failed its check on films. For about 55 bulk oxide glasses at room temperature, it gave a median 0.8 of the measured value, and 0.65 to 1.1 for eight in ten. About a quarter of those were measured as diffusivities, which we multiplied by our own heat capacities. For 19 oxide and nitride films the median was 0.8 too, but that range was 0.5 to 1.6, and it predicted the changes between one laboratory's films no better than assuming none. In–Zn and In–Ga–Zn oxides read 0.45 to 0.75, and no oxide of Hf or Zr could be checked. Other temperatures are nearly unchecked, and the cold values can be much lower still, as Si₃N₄'s was at 100 K.", "numerical_tests": "In tests on three to fourteen oxide cells each, other k-points, a higher cutoff or HSE06 moved the value at 300 K by under 2%. Twice the atoms moved Al₂O₃'s by 2%, and SiO₂'s by −1 ± 8%. VASP's force constants, with our own sum, agreed within 3% in two cells.", "cautions": ["Some of these results are doubtful; see the notes after them."], "at_300_k_w_per_m_k": 0.534, "its_standard_error_over_the_cells": 0.01, "by_cell_at_300_k_w_per_m_k": {"1": 0.548, "2": 0.51, "3": 0.51, "4": 0.52, "5": 0.531, "6": 0.584}, "thermal_diffusivity_at_300_k_mm2_per_s": 0.3, "by_temperature_w_per_m_k": {"100 K": 0.313, "150 K": 0.398, "200 K": 0.457, "250 K": 0.501, "300 K": 0.534, "400 K": 0.58, "500 K": 0.609, "600 K": 0.629}, "notes_on_the_results": {"cautions": ["In cell 1, some interpolated modes away from Γ are imaginary, and are left out."]}}, "minimum_thermal_conductivity": {"method": "Cahill and Pohl's formula, for comparison, with the speeds of sound from Voigt's averages of VASP's r²SCAN+rVV10 elastic constants. For those a learned potential proposed how the ions follow a strain.", "known_error": "For about 75 oxides and nitrides, the value at 300 K was a median 1.0 times the measured one, and 0.7 to 1.6 for eight in ten. Such cells' Young's moduli average about a fifth under the measured ones, so the speeds are probably a tenth low.", "longitudinal_and_transverse_speeds_km_per_s": [4.47, 2.42], "at_300_k_w_per_m_k": 0.77, "at_high_temperature_w_per_m_k": 0.83}, "thermodynamics": {"method": "Our harmonic sums over the same r²SCAN+rVV10 modes of our DFT code, at constant volume.", "known_error": "They weren't checked against measurements. They leave out anharmonicity, expansion, the glass transition and the configurational entropy.", "heat_capacity_j_per_g_k": {"100 K": 0.22, "150 K": 0.306, "200 K": 0.373, "250 K": 0.428, "300 K": 0.472, "400 K": 0.539, "500 K": 0.583, "600 K": 0.613}, "vibrational_entropy_at_300_k_j_per_k_and_mole_of_atoms": 19.7, "zero_point_energy_mev_per_atom": 86.0}, "vibrations": {"method": "Our sums over the same harmonic r²SCAN+rVV10 modes and Allen–Feldman diffusivities of our DFT code, with the cells pooled. A participation ratio is 1 where all atoms share a mode's energy equally.", "known_error": "They weren't checked against measurements. In four cells of various glasses, VASP's wavenumbers agreed within about 5 cm⁻¹ (root mean square). So small a cell describes the lowest band poorly, and overstates a localised mode's participation ratio.", "columns": ["per cent of the modes", "their mean diffusivity in mm²/s", "per cent of the conductivity at 300 K", "their mean participation ratio at Γ", "per cent of the infrared intensity at Γ, by the Born charges of every cell"], "by_wavenumber_per_cm": {"0 to 100": [13.6, 0.486, 32.5, 0.18, 1.2], "100 to 200": [16.2, 0.333, 25.7, 0.38, 5.2], "200 to 300": [11.8, 0.254, 13.2, 0.38, 2.9], "300 to 400": [10.8, 0.239, 10.1, 0.38, 4.0], "400 to 500": [12.0, 0.262, 10.8, 0.42, 12.2], "500 to 600": [4.8, 0.151, 2.2, 0.31, 3.0], "600 to 700": [4.4, 0.161, 1.6, 0.25, 2.9], "700 to 800": [4.8, 0.123, 1.1, 0.2, 5.1], "800 to 900": [2.2, 0.032, 0.1, 0.08, 4.5], "900 to 1000": [7.0, 0.106, 0.8, 0.14, 27.7], "1000 to 1100": [9.3, 0.196, 1.5, 0.2, 24.6], "1100 to 1200": [2.9, 0.19, 0.4, 0.11, 6.3], "1200 to 1300": [0.1, 0.044, 0.0, 0.02, 0.4]}}, "dielectric_response": {"method": "Perturbation theory in r²SCAN+rVV10 by our DFT code, on a shifted 2×2×2 mesh, with the ions' part from the harmonic modes at Γ. One soft mode can dominate that part in a cell, so these are medians over every cell.", "known_error": "These weren't themselves checked against measurements. In 356 oxide cells both constants were a median 2% above those of a method in VASP, whose static constant erred by about 25% against measured oxides. That one was 1.6 to 1.8 times too high for five of nine films with much La or Zr, and only 0.4 to 0.6 of the four highest measured constants, those of Nb₂O₅, SrTa₂O₆, LaLuO₃ and a bismuth borate.", "electronic_dielectric_constant": 2.67, "static_dielectric_constant": 8.97, "mean_born_charges_e": {"Ba": 2.61, "O": -1.79, "Si": 3.1}}, "run_times": ["r²SCAN+rVV10 relaxation, perturbation theory with a field and Allen–Feldman sums in our DFT code, 6 runs (98 to 100 atoms): 400 to 577 s each on 16 vCPUs (AMD EPYC)."]}